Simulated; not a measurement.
{"series": "Capture at the (+1/0) level of C_O in α-Al₂O₃, alone and with a neighbouring defect", "what_changes": "the neighbour", "about": "These values are gathered from the members' own records, and the series may have further members that aren't given here. A pair of members is compared in the methods that have both. The methods disagree on it if two put it in opposite orders, each by more than any stated margin, and it's otherwise too close to tell if one is within that margin. Signs are counted likewise. A percentage is null where the mean size is within the margin. Agreement between methods doesn't show that they're right.", "quantities": [{"quantity": "the level above the valence band, in eV", "methods_and_checks": ["DFT, in supercells of 120 to 224 sites, with the screened hybrid HSE06, r²SCAN with 1/ε∞ of exact exchange (DD-r²SCAN), the middle-range hybrid HISS and plain r²SCAN. Each has its own band edges and its own curves, along the line between the two charges' minima. A small v is a vacancy. HSE06's levels passed their lab check, missing 55 measured ones, mostly in Si, Ge and GaN, by 0.13 eV on average (10% of the gap), while HISS's and r²SCAN's failed it. HSE06's differences within a host missed by 0.14 eV, nearly their own mean size, its only three in oxides were about 0.4 eV too shallow, and no gate oxide or silicon nitride was checked."], "members": [{"member": "C_O", "note": "+1 is never the stable charge. Its own record has further notes.", "HSE06": 2.81, "DD-r²SCAN": 3.7, "HISS": 3.35, "r²SCAN": 1.88}, {"member": "C_O–v_O", "note": "Its own record has further notes.", "HSE06": 3.98, "DD-r²SCAN": 5.21, "HISS": 4.74, "r²SCAN": 3.28}, {"member": "C_O–H_i", "note": "Its own record has further notes.", "HSE06": 2.57, "DD-r²SCAN": 3.41, "HISS": 3.11, "r²SCAN": 1.57}, {"member": "C_Al–C_O", "note": "+1 is never the stable charge. Its own record has further notes.", "HSE06": 2.95, "DD-r²SCAN": 3.75, "HISS": 3.49}, {"member": "C_O–C_O", "HSE06": 4.11, "DD-r²SCAN": 5.13, "HISS": 4.75, "r²SCAN": 3.28}, {"member": "C_O–N_O", "note": "Its own record has further notes.", "HSE06": 3.51, "DD-r²SCAN": 4.61, "HISS": 4.14, "r²SCAN": 2.74}, {"member": "C_O–F_O", "note": "Its own record has further notes.", "HSE06": 3.07, "DD-r²SCAN": 4.2, "HISS": 3.74}, {"member": "C_O–Si_Al", "HSE06": 3.09, "DD-r²SCAN": 4.23, "HISS": 3.77, "r²SCAN": 2.34}, {"member": "C_O–Cl_O", "note": "Its own record has further notes.", "HSE06": 3.54, "DD-r²SCAN": 4.44, "HISS": 4.1, "r²SCAN": 2.63}, {"member": "C_O–Ca_Al", "note": "0 is never the stable charge. Its own record has further notes. In C_O–Ca_Al(+1), C has left its site.", "HSE06": 4.27, "DD-r²SCAN": 5.23, "HISS": 4.91, "r²SCAN": 3.27}, {"member": "C_O–Cu_i", "note": "Its own record has further notes.", "HSE06": 3.58, "DD-r²SCAN": 4.82, "HISS": 4.28, "r²SCAN": 2.9}, {"member": "C_O–Zn_Al", "note": "0 is never the stable charge. Its own record has further notes. In C_O–Zn_Al(+1), C has left its site.", "HSE06": 3.46, "DD-r²SCAN": 4.31, "HISS": 4.03, "r²SCAN": 2.44}, {"member": "C_O–Ga_Al", "note": "+1 is never the stable charge. Its own record has further notes.", "HSE06": 2.87, "DD-r²SCAN": 3.73, "HISS": 3.39}, {"member": "C_O–Ge_Al", "HSE06": 2.74, "DD-r²SCAN": 3.87, "HISS": 3.41, "r²SCAN": 2.0}, {"member": "C_O–Y_Al", "note": "Its own record has further notes. The search for starts, in HSE06 or r²SCAN, met a state well under its own lowest C_O–Y_Al(+1), at this charge or another, in which the host had rearranged further or another defect had formed. That state wasn't taken as a start.", "HSE06": 3.12, "DD-r²SCAN": 3.98, "HISS": 3.64, "r²SCAN": 2.17}, {"member": "C_O–Zr_Al", "note": "Its own record has further notes.", "HSE06": 2.94, "DD-r²SCAN": 3.77, "HISS": 3.47, "r²SCAN": 1.99}, {"member": "C_O–La_Al", "note": "+1 is never the stable charge. Its own record has further notes. In C_O–La_Al(+1), C has left its site.", "HSE06": 3.37, "DD-r²SCAN": 4.52, "HISS": 4.04, "r²SCAN": 2.6}, {"member": "C_O–Hf_Al", "note": "Its own record has further notes.", "HSE06": 2.96, "DD-r²SCAN": 3.78, "HISS": 3.48, "r²SCAN": 2.0}]}, {"quantity": "the mean of the two charges' relaxation energies, in eV", "methods_and_checks": ["DFT, in supercells of 120 to 224 sites, with the screened hybrid HSE06, r²SCAN with 1/ε∞ of exact exchange (DD-r²SCAN), the middle-range hybrid HISS and plain r²SCAN. Each has its own band edges and its own curves, along the line between the two charges' minima. A small v is a vacancy. These missed their lab check: 20 in HSE06, mostly in GaN, were too large by 0.17 eV on average (53% of their mean), as an offset and not a factor, though changes within a host were good to 28%."], "members": [{"member": "C_O", "note": "+1 is never the stable charge. Its own record has further notes.", "HSE06": 3.42, "DD-r²SCAN": 3.64, "HISS": 3.76, "r²SCAN": 3.13}, {"member": "C_O–v_O", "note": "Its own record has further notes.", "HSE06": 1.26, "DD-r²SCAN": 1.33, "r²SCAN": 1.24}, {"member": "C_O–H_i", "note": "Its own record has further notes.", "HSE06": 3.36, "DD-r²SCAN": 3.6, "HISS": 3.7, "r²SCAN": 2.99}, {"member": "C_Al–C_O", "note": "+1 is never the stable charge. Its own record has further notes.", "HSE06": 2.77, "DD-r²SCAN": 2.93, "HISS": 2.94, "r²SCAN": 2.57}, {"member": "C_O–C_O", "HSE06": 1.4, "DD-r²SCAN": 1.49, "HISS": 1.5, "r²SCAN": 1.36}, {"member": "C_O–N_O", "note": "Its own record has further notes.", "HSE06": 1.5, "DD-r²SCAN": 1.6, "HISS": 1.6, "r²SCAN": 1.47}, {"member": "C_O–F_O", "note": "Its own record has further notes.", "HSE06": 1.43, "DD-r²SCAN": 1.54, "HISS": 1.55}, {"member": "C_O–Si_Al", "HSE06": 1.47, "DD-r²SCAN": 1.58, "HISS": 1.59}, {"member": "C_O–Cl_O", "note": "Its own record has further notes.", "DD-r²SCAN": 2.09, "HISS": 2.1, "r²SCAN": 1.89}, {"member": "C_O–Ca_Al", "note": "0 is never the stable charge. Its own record has further notes. In C_O–Ca_Al(+1), C has left its site.", "HSE06": 2.98, "DD-r²SCAN": 3.18, "HISS": 3.22, "r²SCAN": 2.86}, {"member": "C_O–Cu_i", "note": "Its own record has further notes.", "HSE06": 1.25, "HISS": 1.32, "r²SCAN": 1.21}, {"member": "C_O–Zn_Al", "note": "0 is never the stable charge. Its own record has further notes. In C_O–Zn_Al(+1), C has left its site.", "HSE06": 3.24, "DD-r²SCAN": 3.5, "HISS": 3.55, "r²SCAN": 3.01}, {"member": "C_O–Ga_Al", "note": "+1 is never the stable charge. Its own record has further notes.", "HSE06": 3.5, "DD-r²SCAN": 3.73, "HISS": 3.85, "r²SCAN": 3.22}, {"member": "C_O–Ge_Al", "HSE06": 1.41, "DD-r²SCAN": 1.52, "HISS": 1.54}, {"member": "C_O–Y_Al", "note": "Its own record has further notes.", "HSE06": 3.33, "DD-r²SCAN": 3.56, "HISS": 3.66, "r²SCAN": 3.08}, {"member": "C_O–Zr_Al", "note": "Its own record has further notes.", "HSE06": 2.75, "DD-r²SCAN": 2.91, "HISS": 2.94, "r²SCAN": 2.52}, {"member": "C_O–La_Al", "note": "+1 is never the stable charge. Its own record has further notes. In C_O–La_Al(+1), C has left its site.", "HSE06": 1.59, "DD-r²SCAN": 1.7, "r²SCAN": 1.57}, {"member": "C_O–Hf_Al", "note": "Its own record has further notes.", "HSE06": 2.79, "DD-r²SCAN": 2.95, "HISS": 3.0, "r²SCAN": 2.51}]}, {"quantity": "the classical barrier to capturing an electron, in eV, where the level is in the gap and the curves give one under 2.5", "methods_and_checks": ["DFT, in supercells of 120 to 224 sites, with the screened hybrid HSE06, r²SCAN with 1/ε∞ of exact exchange (DD-r²SCAN), the middle-range hybrid HISS and plain r²SCAN. Each has its own band edges and its own curves, along the line between the two charges' minima. A small v is a vacancy. These missed their lab check: half of 16 in HSE06 were 0.12 to 2.3 eV where the measured activation energy is under 0.09, so a high one doesn't show that the real capture is slow."], "members": [{"member": "C_O", "note": "+1 is never the stable charge. Its own record has further notes. HSE06's, HISS's and r²SCAN's rest on an extended curve.", "HSE06": 0.0, "HISS": 0.01, "r²SCAN": 0.02}, {"member": "C_O–v_O", "note": "Its own record has further notes."}, {"member": "C_O–H_i", "note": "Its own record has further notes. HSE06's, DD-r²SCAN's, HISS's and r²SCAN's rest on an extended curve.", "HSE06": 0.06}, {"member": "C_Al–C_O", "note": "+1 is never the stable charge. Its own record has further notes. In HSE06 and r²SCAN the carrier moves to other atoms on the way to the conduction band, and the curves follow it."}, {"member": "C_O–C_O"}, {"member": "C_O–N_O", "note": "Its own record has further notes."}, {"member": "C_O–F_O", "note": "Its own record has further notes."}, {"member": "C_O–Si_Al", "note": "HSE06's rests on an extended curve."}, {"member": "C_O–Cl_O", "note": "Its own record has further notes. DD-r²SCAN's rests on an extended curve."}, {"member": "C_O–Ca_Al", "note": "0 is never the stable charge. Its own record has further notes. In C_O–Ca_Al(+1), C has left its site. In HSE06 and r²SCAN the carrier moves to other atoms on the way to the conduction band, and the curves follow it."}, {"member": "C_O–Cu_i", "note": "Its own record has further notes. HSE06's and r²SCAN's rest on an extended curve."}, {"member": "C_O–Zn_Al", "note": "0 is never the stable charge. Its own record has further notes. In C_O–Zn_Al(+1), C has left its site. HSE06's, HISS's and r²SCAN's rest on an extended curve.", "HSE06": 0.0, "HISS": 0.01, "r²SCAN": 0.0}, {"member": "C_O–Ga_Al", "note": "+1 is never the stable charge. Its own record has further notes. HSE06's, HISS's and r²SCAN's rest on an extended curve.", "HSE06": 0.0, "HISS": 0.01, "r²SCAN": 0.03}, {"member": "C_O–Ge_Al", "note": "HSE06's is over 2.5. r²SCAN's rests on an extended curve."}, {"member": "C_O–Y_Al", "note": "Its own record has further notes. HSE06's, HISS's and r²SCAN's rest on an extended curve.", "HSE06": 0.0, "HISS": 0.01, "r²SCAN": 0.02}, {"member": "C_O–Zr_Al", "note": "Its own record has further notes. In HSE06 the carrier moves to other atoms on the way to the conduction band, and the curves follow it."}, {"member": "C_O–La_Al", "note": "+1 is never the stable charge. Its own record has further notes. In C_O–La_Al(+1), C has left its site."}, {"member": "C_O–Hf_Al", "note": "Its own record has further notes. r²SCAN's rests on an extended curve. In HSE06 the carrier moves to other atoms on the way to the conduction band, and the curves follow it."}]}, {"quantity": "the classical barrier to capturing a hole, in eV, where the level is in the gap and the curves give one under 2.5", "methods_and_checks": ["DFT, in supercells of 120 to 224 sites, with the screened hybrid HSE06, r²SCAN with 1/ε∞ of exact exchange (DD-r²SCAN), the middle-range hybrid HISS and plain r²SCAN. Each has its own band edges and its own curves, along the line between the two charges' minima. A small v is a vacancy. These missed their lab check: half of 16 in HSE06 were 0.12 to 2.3 eV where the measured activation energy is under 0.09, so a high one doesn't show that the real capture is slow."], "members": [{"member": "C_O", "note": "+1 is never the stable charge. Its own record has further notes. HSE06's is not found, as the level stops moving.", "r²SCAN": 0.07}, {"member": "C_O–v_O", "note": "Its own record has further notes."}, {"member": "C_O–H_i", "note": "Its own record has further notes.", "r²SCAN": 0.0}, {"member": "C_Al–C_O", "note": "+1 is never the stable charge. Its own record has further notes.", "r²SCAN": 0.01}, {"member": "C_O–C_O", "note": "HSE06's, DD-r²SCAN's, HISS's and r²SCAN's rest on an extended curve."}, {"member": "C_O–N_O", "note": "Its own record has further notes."}, {"member": "C_O–F_O", "note": "Its own record has further notes. DD-r²SCAN's rests on an extended curve."}, {"member": "C_O–Si_Al"}, {"member": "C_O–Cl_O", "note": "Its own record has further notes."}, {"member": "C_O–Ca_Al", "note": "0 is never the stable charge. Its own record has further notes. In C_O–Ca_Al(+1), C has left its site.", "HSE06": 0.5, "HISS": 0.87, "r²SCAN": 0.08}, {"member": "C_O–Cu_i", "note": "Its own record has further notes. HSE06's, DD-r²SCAN's, HISS's and r²SCAN's rest on an extended curve."}, {"member": "C_O–Zn_Al", "note": "0 is never the stable charge. Its own record has further notes. In C_O–Zn_Al(+1), C has left its site. HSE06's is not found, as the level stops moving.", "r²SCAN": 0.24}, {"member": "C_O–Ga_Al", "note": "+1 is never the stable charge. Its own record has further notes. HSE06's is not found, as the level stops moving.", "r²SCAN": 0.03}, {"member": "C_O–Ge_Al"}, {"member": "C_O–Y_Al", "note": "Its own record has further notes. HSE06's is not found, as the level stops moving."}, {"member": "C_O–Zr_Al", "note": "Its own record has further notes. HSE06's is not found, as the level stops moving."}, {"member": "C_O–La_Al", "note": "+1 is never the stable charge. Its own record has further notes. In C_O–La_Al(+1), C has left its site. HSE06's, DD-r²SCAN's and HISS's rest on an extended curve."}, {"member": "C_O–Hf_Al", "note": "Its own record has further notes. HSE06's is not found, as the level stops moving."}]}]}